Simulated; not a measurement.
{"series": "H atoms through openings in monolayer 1H-MoS₂", "what_changes": "the opening", "about": "These values are gathered from the members' own records, and the series may have further members that aren't given here. A pair of members is compared in the methods that have both. The methods disagree on it if two put it in opposite orders, each by more than any stated margin, and it's otherwise too close to tell if one is within that margin. Signs are counted likewise. A percentage is null where the mean size is within the margin. Agreement between methods doesn't show that they're right.", "quantities": [{"quantity": "the barrier for one neutral atom to pass through, from where it lands on the upper face (0 where it falls into the opening; a low one can hide a deep trap, as it leaves out the energy to get away), in eV", "methods_and_checks": ["Plane-wave PAW DFT in VASP 6.6.1, on a neutral, free-standing sheet. r²SCAN+rVV10 (in TaS₂ and NbS₂, rev-vdW-DF2) relaxed the minima and paths, which the learned potential PET-MAD-S 1.6 proposed, and the other functionals are single points at its structures. Energies are static, with no zero-point terms. This kind missed its only measured barrier: r²SCAN+rVV10 gives 4.2 eV for H through flat graphene, four times the 1.0 eV that one lab infers for it (Sun et al., arXiv:1912.09220), perhaps of another process. H's binding to graphene is within 3% of a value inferred from its lifetime on graphite, and Si's bond in graphene's vacancy within 4% of its imaged length. Six of seven observed sites or moments are right. The exception is H on h-BN, which is seen on B in a thin film, and here rests unbonded. Nothing is checked for the chalcogenides, or for a barrier at a defect. The search can miss a lower path or minimum. Two random cases that were searched again, harder and from another seed, gave the same within 1 meV, which is too few to say how often. The cell's size is still untested for atoms. The other functionals are at the main one's lattice constant, so part of their spread is strain. In graphene and h-BN, RPBE gains about 0.8 eV for each Å by which the sheet's bonds lengthen in all, which can be most of a low barrier, and rev-vdW-DF2 a third of that. "], "members": [{"member": "O in place of one S of the upper face", "note": "In r²SCAN+rVV10 the top lies 0.2 eV over the free atom, so a landed atom leaves the sheet more easily than it passes, unless leaving has as high a barrier, which wasn't calculated.", "r²SCAN+rVV10": 1.55, "HSE06+D3(BJ)": 1.67, "rev-vdW-DF2": 1.38, "RPBE+D3(0)": 1.38}, {"member": "no defect", "note": "In r²SCAN+rVV10 the top lies 0.2 eV over the free atom, so a landed atom leaves the sheet more easily than it passes, unless leaving has as high a barrier, which wasn't calculated.", "r²SCAN+rVV10": 0.98, "HSE06+D3(BJ)": 0.95, "rev-vdW-DF2": 0.9, "RPBE+D3(0)": 0.93}, {"member": "one S vacancy in the upper face", "r²SCAN+rVV10": 2.09, "HSE06+D3(BJ)": 2.07, "rev-vdW-DF2": 2.03, "RPBE+D3(0)": 2.0}, {"member": "two S vacancies, one in each face and as close as they can be", "note": "In r²SCAN+rVV10 the top lies 2.4 eV under the free atom, so the barrier and any rate are only those of moving between two bound sites, and not of getting free. In r²SCAN+rVV10 the opening holds the atom 2.0 eV more tightly than the perfect sheet's face does, so getting away costs more than passing.", "r²SCAN+rVV10": 0.35, "HSE06+D3(BJ)": 0.35, "rev-vdW-DF2": 0.34, "RPBE+D3(0)": 0.37}], "agreement": {"margin": 0.1, "all methods": {"on_each_member's_sign": {"agree": 4, "disagree": 0}, "on_each_pair's_order": {"agree": 6, "disagree": 0}}, "HSE06+D3(BJ) against r²SCAN+rVV10": {"on_each_member's_sign": {"agree": 4, "disagree": 0}, "on_each_pair's_order": {"agree": 6, "disagree": 0}, "mean_difference": 0.0175, "mean_absolute_difference_as_percent_of_the_mean_size": 3.4, "mean_absolute_difference_in_changes_between_members_as_percent_of_their_mean_size": 8.1}, "rev-vdW-DF2 against r²SCAN+rVV10": {"on_each_member's_sign": {"agree": 4, "disagree": 0}, "on_each_pair's_order": {"agree": 6, "disagree": 0}, "mean_difference": -0.08, "mean_absolute_difference_as_percent_of_the_mean_size": 6.4, "mean_absolute_difference_in_changes_between_members_as_percent_of_their_mean_size": 8.6}, "RPBE+D3(0) against r²SCAN+rVV10": {"on_each_member's_sign": {"agree": 4, "disagree": 0}, "on_each_pair's_order": {"agree": 6, "disagree": 0}, "mean_difference": -0.0725, "mean_absolute_difference_as_percent_of_the_mean_size": 6.6, "mean_absolute_difference_in_changes_between_members_as_percent_of_their_mean_size": 10.5}}}, {"quantity": "the atom's binding energy in the deepest minimum that was found at the opening with the sheet's atoms in their places, from the free atom (positive where it binds), in eV", "methods_and_checks": ["Plane-wave PAW DFT in VASP 6.6.1, on a neutral, free-standing sheet. r²SCAN+rVV10 (in TaS₂ and NbS₂, rev-vdW-DF2) relaxed the minima and paths, which the learned potential PET-MAD-S 1.6 proposed, and the other functionals are single points at its structures. Energies are static, with no zero-point terms. This kind missed its only measured barrier: r²SCAN+rVV10 gives 4.2 eV for H through flat graphene, four times the 1.0 eV that one lab infers for it (Sun et al., arXiv:1912.09220), perhaps of another process. H's binding to graphene is within 3% of a value inferred from its lifetime on graphite, and Si's bond in graphene's vacancy within 4% of its imaged length. Six of seven observed sites or moments are right. The exception is H on h-BN, which is seen on B in a thin film, and here rests unbonded. Nothing is checked for the chalcogenides, or for a barrier at a defect. The search can miss a lower path or minimum. Two random cases that were searched again, harder and from another seed, gave the same within 1 meV, which is too few to say how often. The cell's size is still untested for atoms. The other functionals are at the main one's lattice constant, so part of their spread is strain. In graphene and h-BN, RPBE gains about 0.8 eV for each Å by which the sheet's bonds lengthen in all, which can be most of a low barrier, and rev-vdW-DF2 a third of that. "], "members": [{"member": "O in place of one S of the upper face", "r²SCAN+rVV10": 1.35, "HSE06+D3(BJ)": 1.52, "rev-vdW-DF2": 1.29, "RPBE+D3(0)": 1.14}, {"member": "no defect", "r²SCAN+rVV10": 0.76, "HSE06+D3(BJ)": 0.77, "rev-vdW-DF2": 0.78, "RPBE+D3(0)": 0.68}, {"member": "one S vacancy in the upper face", "r²SCAN+rVV10": 2.68, "HSE06+D3(BJ)": 2.78, "rev-vdW-DF2": 2.65, "RPBE+D3(0)": 2.5}, {"member": "two S vacancies, one in each face and as close as they can be", "r²SCAN+rVV10": 2.79, "HSE06+D3(BJ)": 2.94, "rev-vdW-DF2": 2.75, "RPBE+D3(0)": 2.58}], "agreement": {"margin": 0.1, "all methods": {"on_each_member's_sign": {"agree": 4, "disagree": 0}, "on_each_pair's_order": {"agree": 5, "disagree": 0, "too_close_to_tell": 1}}, "HSE06+D3(BJ) against r²SCAN+rVV10": {"on_each_member's_sign": {"agree": 4, "disagree": 0}, "on_each_pair's_order": {"agree": 6, "disagree": 0}, "mean_difference": 0.107, "mean_absolute_difference_as_percent_of_the_mean_size": 5.7, "mean_absolute_difference_in_changes_between_members_as_percent_of_their_mean_size": 7.1}, "rev-vdW-DF2 against r²SCAN+rVV10": {"on_each_member's_sign": {"agree": 4, "disagree": 0}, "on_each_pair's_order": {"agree": 5, "disagree": 0, "too_close_to_tell": 1}, "mean_difference": -0.0275, "mean_absolute_difference_as_percent_of_the_mean_size": 2.0, "mean_absolute_difference_in_changes_between_members_as_percent_of_their_mean_size": 3.4}, "RPBE+D3(0) against r²SCAN+rVV10": {"on_each_member's_sign": {"agree": 4, "disagree": 0}, "on_each_pair's_order": {"agree": 5, "disagree": 0, "too_close_to_tell": 1}, "mean_difference": -0.17, "mean_absolute_difference_as_percent_of_the_mean_size": 9.0, "mean_absolute_difference_in_changes_between_members_as_percent_of_their_mean_size": 5.7}}}]}